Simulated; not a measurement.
{"formula": "Bi3W2SbO12", "space_group": "P1", "property": "dielectric response", "method": {"name": "r²SCAN perturbation theory, at 0 K", "program": "dft", "known_error": "In our tests of r²SCAN on salts of Pb or Bi, without spin–orbit coupling, the static permittivity was typically 17% from the measured one and up to 68% (12 crystals), and no electronic permittivity under 10 was compared with a measurement."}, "notes": ["r²SCAN can greatly overstate the polar distortion of a salt of Pb or Bi, and the frequencies and the static permittivity may then be well off.", "The indices and the reflectance, at normal incidence, hold well below the gap and above the vibrations, and the polarisability is by Clausius and Mossotti's relation. A single permittivity is a mean over directions, and the single index and the reflectance follow from the mean electronic permittivity. The principal indices are listed lowest first, and the birefringence is their spread.", "Tensors have x along a and y in the plane of a and b, and a Born tensor is that of the atom at its site's listed position, with a row for each direction of the field. An element's sites are numbered in the structure's order.", "The listed frequencies are harmonic, at Γ and transverse, with each degenerate set given once. Stability away from Γ wasn't calculated.", "The static permittivity is for a cell that keeps its shape, so it leaves out any part from a piezoelectric strain."], "structure": {"cell": {"a": 5.466, "b": 5.514, "c": 8.752, "alpha": 108.64, "beta": 89.99, "gamma": 90.58}, "sites": [["Bi", "1a", 0, 0, 0], ["Bi", "1a", 0.0536, 0.3608, 0.6887], ["Bi", "1a", 0.5027, 0.8547, 0.6869], ["W", "1a", 0.0215, 0.7261, 0.3414], ["W", "1a", 0.5266, 0.2282, 0.34], ["Sb", "1a", 0.5604, 0.4882, 0.9894], ["O", "1a", 0.1015, 0.9047, 0.556], ["O", "1a", 0.2456, 0.7313, 0.8326], ["O", "1a", 0.2402, 0.4771, 0.3058], ["O", "1a", 0.2977, 0.9818, 0.3031], ["O", "1a", 0.3091, 0.2354, 0.839], ["O", "1a", 0.4478, 0.402, 0.5556], ["O", "1a", 0.5907, 0.2005, 0.1239], ["O", "1a", 0.7489, 0.7153, 0.8455], ["O", "1a", 0.789, 0.0612, 0.3757], ["O", "1a", 0.753, 0.5637, 0.3808], ["O", "1a", 0.7968, 0.2287, 0.8515], ["O", "1a", 0.9534, 0.6885, 0.1253]], "relaxed_in": "r²SCAN", "starting_structure": "a calculated one from the Materials Project"}, "values": {"static_permittivity": 52.1, "electronic_permittivity": 5.65, "ionic_permittivity": 46.4, "refractive_index": 2.38, "principal_refractive_indices": [2.335, 2.382, 2.41], "birefringence": 0.074, "reflectance_below_the_gap": 0.166, "electronic_polarisability_Å3_per_formula_unit": 36.3, "static_permittivity_tensor": [[37.1, 5.4, -1.8], [5.4, 47.8, -18.4], [-1.8, -18.4, 71.4]], "electronic_permittivity_tensor": [[5.66, 0.06, 0.04], [0.06, 5.48, -0.05], [0.04, -0.05, 5.79]], "born_charges_e": [{"site": "Bi1", "mean": 4.59, "tensor": [[4.46, -0.37, -0.42], [-0.3, 4.79, 0.14], [-0.63, -0.53, 4.51]]}, {"site": "Bi2", "mean": 4.71, "tensor": [[4.76, 0.24, -0.35], [0.36, 4.86, 0.01], [-0.83, 0.62, 4.5]]}, {"site": "Bi3", "mean": 4.66, "tensor": [[4.69, -0.28, 0.36], [-0.38, 4.77, -0.04], [0.75, 0.51, 4.51]]}, {"site": "W1", "mean": 7.51, "tensor": [[7.87, -0.2, 0.63], [0.39, 6.62, -0.16], [0.39, -0.05, 8.03]]}, {"site": "W2", "mean": 7.57, "tensor": [[8.02, 0.55, -0.57], [-0.11, 6.62, -0.06], [-0.47, -0.05, 8.09]]}, {"site": "Sb", "mean": 4.49, "tensor": [[4.29, 0.57, 0.49], [0.49, 4.7, -0.14], [0.76, -0.66, 4.47]]}, {"site": "O1", "mean": -2.95, "tensor": [[-2.12, 0.01, -1.26], [0.28, -2.27, -0.59], [-1.17, -1.22, -4.47]]}, {"site": "O2", "mean": -2.8, "tensor": [[-2.92, -0.03, 0.89], [-0.4, -2.77, -0.45], [0.5, -0.53, -2.72]]}, {"site": "O3", "mean": -2.54, "tensor": [[-3.41, 2.16, 0.27], [1.97, -2.99, -0.35], [0.23, -0.28, -1.22]]}, {"site": "O4", "mean": -2.64, "tensor": [[-3.56, -2.25, -0.33], [-2.12, -3.07, -0.31], [-0.31, -0.23, -1.28]]}, {"site": "O5", "mean": -2.8, "tensor": [[-2.94, -0.18, -0.99], [0.3, -2.76, -0.41], [-0.59, -0.63, -2.71]]}, {"site": "O6", "mean": -2.98, "tensor": [[-2.17, -0.09, 1.22], [-0.29, -2.21, -0.53], [1.25, -1.23, -4.55]]}, {"site": "O7", "mean": -2.97, "tensor": [[-1.92, -0.06, 1.1], [0.34, -2.44, 0.88], [0.94, 1.62, -4.55]]}, {"site": "O8", "mean": -2.86, "tensor": [[-2.85, 0.19, -0.56], [-0.26, -3.02, 0.44], [-0.19, 0.54, -2.72]]}, {"site": "O9", "mean": -2.58, "tensor": [[-3.67, 1.99, -0.44], [1.95, -2.75, 0.28], [-0.4, 0.16, -1.32]]}, {"site": "O10", "mean": -2.66, "tensor": [[-3.75, -2.12, 0.48], [-2.04, -2.83, 0.26], [0.49, 0.15, -1.39]]}, {"site": "O11", "mean": -2.78, "tensor": [[-2.83, -0.1, 0.65], [0.22, -2.89, 0.3], [0.29, 0.38, -2.63]]}, {"site": "O12", "mean": -2.97, "tensor": [[-1.98, -0.05, -1.16], [-0.39, -2.35, 0.71], [-1.03, 1.42, -4.57]]}], "infrared_active_frequencies_cm-1": [42, 57, 62, 66, 75, 85, 90, 92, 99, 118, 131, 135, 148, 158, 165, 181, 183, 200, 221, 224, 242, 251, 275, 286, 292, 297, 302, 308, 313, 322, 349, 358, 359, 405, 413, 417, 421, 427, 443, 466, 507, 538, 576, 593, 681, 688, 698, 731, 796, 826, 991], "permittivity_that_each_adds": [15.1, 5.92, 5.18, 2.65, 0.38, 0.14, 0.66, 2.19, 0.15, 0.01, 0.18, 0.4, 0.21, 0.12, 0.25, 0.15, 0.17, 0.16, 1.13, 0.83, 0.8, 0.83, 2.12, 0.54, 0.86, 0.26, 0.67, 0.63, 0.58, 0.07, 0.04, 0.03, 1.0, 0.01, 0.04, 0.02, 0.03, 0.01, 0.11, 0.17, 0.37, 0.29, 0.01, 0.06, 0.03, 0.14, 0.44, 0.31, 0.02, 0.03, 0.0], "other_optical_frequencies_cm-1": [], "highest_polar_longitudinal_frequency_cm-1": 992}, "ground_state": {"method": "r²SCAN", "program": "dft", "energy_above_hull_meV_per_atom": 8, "magnetic_order": "none"}, "notes_on_the_results": {"notes": ["Of the 46.4 that the ions add to the mean permittivity, 15.1 comes from the vibration at 42 cm⁻¹ (kinetic energy 33% O, 30% Bi and 28% Sb), 5.92 from that at 57 cm⁻¹ (39% Bi, 34% W and 20% O) and 5.18 from that at 62 cm⁻¹ (47% O, 27% Bi and 18% W). The polar vibrations' mean frequency, weighted by what each adds and taken over inverse squares, is 59 cm⁻¹.", "The lowest optical vibration's kinetic energy is 33% O, 30% Bi and 28% Sb, and the highest one's 98% O.", "The remaining notes are on the crystal's structure and ground state.", "Without spin–orbit coupling, a wide gap in r²SCAN of an oxide of Bi is typically within about 10% of the measured edge of absorption."]}, "run_times": {"this_property": ["r²SCAN DFPT Γ-point phonons, permittivity and Born charges with their ground state (18 atoms, 72 k-points, further k-points of its own for the field's response): 78 s on 16 vCPUs (AMD EPYC).", "r²SCAN DFPT Γ-point phonons with their ground state (18 atoms, 240 k-points): 8.2 min on 16 vCPUs (AMD EPYC).", "Together these used 2.5 vCPU-hours."]}}